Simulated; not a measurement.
{"defect": "a vacancy of O", "place": "5.5 Å from the electrode's outer plane at interface 2, in the amorphous HfO₂", "stack": "amorphous HfO₂ between TiN(001) electrodes", "series": ["A vacancy of O, in a stack of amorphous HfO₂ between TiN(001) electrodes, by its depth"], "model": "The clean cell has 289 atoms and an area of 116 Å², with sides of 10.8 and 10.8 Å. It repeats the electrode and the oxide with no vacuum, so it's a shorted capacitor with two interfaces, whose outer planes of metal are 18.8 Å apart. The electrode is 5 atomic planes of rock-salt TiN(001). It has r²SCAN's lattice. The oxide has its exact formula, with no further oxygen for the electrode. So thin a glass lies partly in layers along the electrodes. The learned potential PET-MAD melted the oxide and cooled it over 19 ps to its bulk's density, with springs that kept the electrode whole and the layers from mixing. r²SCAN took the lowest of 3 such stacks, tried 14 local disturbances on it (none of the last round lowered it by over 0.06 eV), and relaxed its atoms and period. It is one model, and a real interface has many structures. A barrier comes from a straight line through the oxide's inner potentials, extended towards the metal, though in a glass they can bend. ", "method": "Plane-wave PAW DFT, with waves that fade out about a cutoff of 510 eV and end at 561, a shifted 2×2×1 k-mesh and 0.2 eV of Gaussian smearing, extrapolated to none. The meta-GGA r²SCAN and the screened hybrid HSE06 each relaxed all the atoms, and the meta-GGA LAK is a single point on r²SCAN's structures. Each functional's last run had a search for lower electronic states, and a free spin unless a note says otherwise. A hybrid gives the oxide the widest gap of these, and is the least suited to the metal. The learned potential PET-MAD relaxed 11 starts at this site. r²SCAN relaxed 2 of the resulting forms and the unrelaxed site, and then the lowest with its ions moved as for a higher and a lower charge. HSE06 began from r²SCAN's lowest, from any near rival of another charge, from the unrelaxed site, and with those moves if a level lay near the Fermi level. Before r²SCAN's lowest form was chosen, another learned potential relaxed 64 distortions of the best so far, and r²SCAN relaxed 2 of the new forms that it gave. The lattice is the clean stack's. Every formation energy includes r²SCAN's step to a 4×4×1 mesh, which is +0.06 eV. The oxide's band edges are its bulk's in the same functional, lined up by the potential at its inner atoms. A glass's lie in the tails of its bands. The cell is neutral, so any charge on the defect comes from the electrodes, whose Fermi level sets it. Every value is for this cell's 8.6 × 10¹³ defects per cm², with no correction to a lone defect. Inside the oxide that density favours smaller charges, lowers a positive defect's levels and raises a negative one's. No value has vibrations or temperature.", "known_errors": "That failed our check, as it did no better between like cases than predicting no change. Against 8 measured barriers for electrons, in stacks with oxidised interfaces, HSE06 was 0.80 eV off on average (25% of their size), mostly too low. That failed our check, as it did no better between like cases than predicting no change. A defect's shift of the barrier had the measured sign in 9 of 9 cases in HSE06, as a median over sites, though 7 of those medians were under 0.1 eV. No formation energy or size of a shift was checked. Where this model's barriers differ from a real gate's, a defect inside the oxide can take another charge there, and its energy differs by about its charge times that. In r²SCAN, doubling the cell's area (at one k-point) lowered the formation energies of charged defects inside the oxide by 0.07 to 0.21 eV in HfO₂ (four cases, averaging 3.5% of their mean size) and by 0.4 to 0.5 eV in SiO₂ (three, 23%). It moved two in amorphous Al₂O₃ by −0.1 and +0.7 eV, the second of which had rebuilt the small cell's glass, and two at an interface by up to 0.06 eV. A harder search, from other random starts, agreed within 0.02 eV in 22 of 23 sampled cases, and lowered one O vacancy in a glass by 1.4 eV (23%). Both used only PET-MAD. Further starts from another learned potential lowered 5 of 50 cases by over 0.1 eV, by a median of 0.4 eV (19%) and up to 4.8, and the method says whether this case had those. No search annealed, so a lower form can still be missed, above all in a glass.", "notes": ["In r²SCAN O271 has left its site, 7.1 Å from the electrode's outer plane at interface 2, in the amorphous HfO₂, for a place 1.9 Å away and 6.1 Å from the electrode's outer plane at interface 2, in the amorphous HfO₂. So the values are of the defect together with that rearrangement.", "The values in LAK are of another structure than r²SCAN's lowest, which doesn't have the same rearrangement.", "In HSE06 and r²SCAN the bonding also changed over 5 Å from the defect (Hf134–O159, Hf138–O250 and Hf165–O203), which is particular to this model, and the bands' shifts include that dipole.", "In LAK charge +2 is only 0.04 eV higher, and may well be the lower for a lone defect."], "conventions": "A formation energy exchanges atoms with O₂ molecules. Edges and peaks count from the Fermi level, and the near atoms' places from the defect, with z rising through the oxide from interface 1 to 2. The barrier runs from the Fermi level to the oxide's conduction edge, and HSE06's is for its own relaxed stack. The bands' shift fades towards a far electrode because the two are shorted. A peak is one in the density of Kohn–Sham states on the oxide's atoms near the defect, between −5 and +2.8 eV, and isn't a charge transition level. An orbital of both spins that lay wholly on those atoms would count as two states. The defect's charge state counts from the clean site, and is inferred from the count of electrons, the spin and the electrode's gain of Bader electrons, where those agree. Other charge states are given if they were found within 0.7 eV in r²SCAN, or 0.35 in HSE06. The electrode's gain is a tenth to four fifths of the charge, since the oxide's polarisation offsets part of it, and its outer layer can take part. The energy of moving this site's O atom elsewhere is the vacancy's formation energy plus that of the O in its new place, in a separate cell with r²SCAN's structure, so the two don't interact. A negative scavenging energy means that the electrode's interior would take it. An O that is added at the interface often takes another's site and pushes that one along it or into the oxide, so its energy depends on this model's structure.", "the_site_in_the_clean_stack_in_r²SCAN": [{"atom": "O146", "bonds_angstrom": ["Hf 2.10", "Hf 2.18", "Hf 2.25"], "bader_charge": -1.39}], "formation_energy_eV": {"HSE06": 5.85, "LAK": 6.54, "r²SCAN": 6.11}, "inferred_charge_state": {"HSE06": "+2", "LAK": "0", "r²SCAN": "+2"}, "other_charge_states_found_eV_higher": {"LAK": {"+2": 0.04}, "r²SCAN": {"0": 0.44}}, "scavenging_energies_eV": {"between the electrode's inner atoms": {"HSE06": 7.51, "LAK": 8.44, "r²SCAN": 7.71}, "in a vacancy of N that the electrode already has": {"HSE06": 1.82, "LAK": 2.02, "r²SCAN": 1.48}}, "agreement_of_the_functionals": {"formation_energy": "the same sign in all, with a spread of 0.69 eV, or 11% of its mean size"}, "relaxed_structure": {"HSE06": {"bonds_angstrom": {"Hf277": {"O271": 1.89, "O170": 2.04, "O132": 2.05, "O145": 2.08, "O217": 2.21, "O177": 2.55}, "Hf164": {"O227": 1.89, "O154": 1.9, "O261": 1.98, "O211": 2.0}, "Hf185": {"O271": 1.96, "O284": 2.0, "O191": 2.06, "O263": 2.15, "O169": 2.18, "O279": 2.23, "O280": 2.44}}, "distances_across_the_vacancy_angstrom": {"Hf277–Hf185": {"now": 3.63, "clean": 3.21}, "Hf277–Hf164": {"now": 4.26, "clean": 3.69}, "Hf164–Hf185": {"now": 4.86, "clean": 4.24}}, "new_bonds_between_host_atoms_angstrom": {"Hf134–O159": 2.25, "Hf138–O250": 2.36, "O145–Hf277": 2.08, "Hf147–O288": 2.19, "Hf165–O203": 2.78, "Hf185–O280": 2.44, "O217–Hf231": 2.29}, "broken_bonds_angstrom": {"Hf134–O191": 3.15, "Hf136–O154": 3.23, "Hf138–O169": 3.18, "O145–Hf156": 3.17, "Hf174–O288": 3.15, "Hf209–O271": 4.15}, "largest_move_of_a_host_atom_angstrom": {"within 5 Å": 1.8, "beyond": 0.59}, "near_atoms_angstrom": {"O271": [-0.2, -0.59, -0.67], "O154": [1.71, 0.79, 1.3], "Hf277": [-1.65, -1.63, -0.05], "O227": [2.14, 0.85], "Hf185": [0.63, 0.01, -2.34], "Hf164": [0.21, 1.4, 2.3], "O170": [-0.32, -2.39, 1.31], "O284": [0.52, 1.95, -1.89], "O132": [-2.68, -0.35, 1.18], "O191": [2.46, -0.55, -1.57], "Hf233": [3.15, 0.12, 0.2], "O263": [-1.4, -0.27, -2.99], "O211": [-0.58, -0.14, 3.28], "Hf147": [-0.73, 3.2], "O217": [-3.19, -0.77, -1.38], "O228": [-2.33, 2.43, -1.7], "Hf225": [0.1, -2.15, 3.32], "O145": [-2.12, -3.03, -1.52], "O169": [0.73, -1.82, -3.52], "O280": [2.48, 1.18, -3.42], "O261": [1.4, 2.63, 3.3], "O279": [0.39, 0.47, -4.51], "O177": [-2.53, -3.79, 1.01]}}, "r²SCAN": {"bonds_angstrom": {"Hf277": {"O271": 1.89, "O170": 2.04, "O132": 2.05, "O145": 2.08, "O217": 2.21, "O177": 2.55}, "Hf164": {"O227": 1.89, "O154": 1.92, "O261": 1.99, "O211": 2.0}, "Hf185": {"O271": 1.96, "O284": 2.0, "O191": 2.06, "O263": 2.16, "O169": 2.18, "O279": 2.22, "O280": 2.44}}, "distances_across_the_vacancy_angstrom": {"Hf277–Hf185": {"now": 3.61, "clean": 3.21}, "Hf277–Hf164": {"now": 4.27, "clean": 3.69}, "Hf164–Hf185": {"now": 4.88, "clean": 4.24}}, "new_bonds_between_host_atoms_angstrom": {"Hf134–O159": 2.32, "Hf138–O250": 2.36, "O145–Hf277": 2.08, "Hf147–O288": 2.2, "Hf165–O203": 2.75, "Hf185–O280": 2.44, "O217–Hf231": 2.29}, "broken_bonds_angstrom": {"Hf134–O191": 3.14, "Hf136–O154": 3.2, "Hf138–O169": 3.15, "O145–Hf156": 3.19, "Hf174–O288": 3.09, "Hf209–O271": 4.19}, "largest_move_of_a_host_atom_angstrom": {"within 5 Å": 1.86, "beyond": 0.61}}, "r²SCAN's other form, which is the lowest in LAK": {"bonds_angstrom": {"Hf277": {"O271": 2.01, "O170": 2.03, "O217": 2.09, "O132": 2.09, "O177": 2.18}, "Hf164": {"O227": 1.89, "O154": 2.0, "O211": 2.04, "O261": 2.07}, "Hf185": {"O284": 2.02, "O191": 2.07, "O263": 2.09, "O169": 2.12, "O271": 2.16, "O279": 2.29}}, "distances_across_the_vacancy_angstrom": {"Hf277–Hf185": {"now": 3.32, "clean": 3.21}, "Hf277–Hf164": {"now": 3.99, "clean": 3.69}, "Hf164–Hf185": {"now": 4.52, "clean": 4.24}}, "largest_move_of_a_host_atom_angstrom": {"within 5 Å": 0.2, "beyond": 0.07}}}, "other_minima_without_the_electronic_search": {"HSE06": [{"eV_higher": 0.43}, {"eV_higher": 0.59, "spin_in_the_oxide_muB": 0.6}], "r²SCAN": [{"eV_higher": 0.44}, {"eV_higher": 0.53, "spin_in_the_oxide_muB": 0.6}]}, "electrons": {"HSE06": {"oxide_edges_nearest_the_defect_in_the_clean_stack_eV": {"valence": -4.4}, "those_edges_as_the_layer_of_defects_shifts_them_eV": {"valence": -4.61, "conduction": 0.95}, "peaks_that_it_adds_in_that_gap": "none found", "bader_electrons_gained_by_the_electrode": 0.88, "bader_charges": {"Hf277": 2.72, "Hf164": 2.68, "Hf185": 2.75}, "their_changes_from_the_clean_stack": {"Hf277": -0.02, "Hf164": -0.04, "Hf185": -0.01}, "spin_on_the_near_atoms_muB": 0.0, "shift_of_the_oxide's_bands_eV_by_distance_from_that_interface": {"5 Å": -0.19, "8 Å": -0.41, "10 Å": -0.35, "13 Å": -0.24, "15 Å": -0.13}}, "LAK": {"oxide_edges_nearest_the_defect_in_the_clean_stack_eV": {"valence": -3.79, "conduction": 0.8}, "those_edges_as_the_layer_of_defects_shifts_them_eV": {"valence": -3.77, "conduction": 0.81}, "peaks_that_it_adds_in_that_gap": [{"eV": -1.26, "state": "filled", "states_on_the_near_atoms": 1.8, "mostly_on": ["Hf164", "Hf277", "Hf185", "Hf233"]}, {"eV": 0.56, "state": "empty", "states_on_the_near_atoms": 1.4, "mostly_on": ["Hf185", "Hf277", "Hf164", "Hf233"]}], "bader_electrons_gained_by_the_electrode": 0.01, "bader_charges": {"Hf277": 2.39, "Hf164": 2.26, "Hf185": 2.44}, "their_changes_from_the_clean_stack": {"Hf277": -0.35, "Hf164": -0.45, "Hf185": -0.33}, "spin_on_the_near_atoms_muB": 0.0, "shift_of_the_oxide's_bands_eV_by_distance_from_that_interface": {"5 Å": 0.0, "8 Å": 0.01, "10 Å": 0.01, "13 Å": 0.01, "15 Å": 0.01}}, "r²SCAN": {"oxide_edges_nearest_the_defect_in_the_clean_stack_eV": {"valence": -3.63}, "those_edges_as_the_layer_of_defects_shifts_them_eV": {"valence": -3.83, "conduction": 0.61}, "peaks_that_it_adds_in_that_gap": "none found", "bader_electrons_gained_by_the_electrode": 0.87, "bader_charges": {"Hf277": 2.67, "Hf164": 2.63, "Hf185": 2.71}, "their_changes_from_the_clean_stack": {"Hf277": -0.02, "Hf164": -0.03, "Hf185": -0.01}, "spin_on_the_near_atoms_muB": 0.0, "shift_of_the_oxide's_bands_eV_by_distance_from_that_interface": {"5 Å": -0.18, "8 Å": -0.4, "10 Å": -0.32, "13 Å": -0.24, "15 Å": -0.12}}}, "run_times": ["search of the defect's forms with the learned potential PET-MAD, 5 runs (288 to 290 atoms): 112 to 318 s each on 16 vCPUs (AMD EPYC, Intel Xeon).", "relaxation with r²SCAN, 17 runs (288 to 290 atoms): 139 to 921 s each on 16 vCPUs (AMD EPYC, Intel Xeon 6975P-C).", "single point with r²SCAN, 10 runs (288 to 290 atoms): 280 to 1,044 s each on 32 vCPUs (AMD EPYC).", "relaxation with r²SCAN, 7 runs (288 atoms): 457 to 1,828 s each on 32 vCPUs (AMD EPYC, AMD EPYC 9755, Intel Xeon).", "relaxations with a learned potential, and not DFT, 5 runs (288 to 290 atoms): 8 to 16 s each on one shared H100.", "single point with r²SCAN, 4 runs (288 atoms): 20 to 65 s each on one H100.", "single point with HSE06, 5 runs (288 to 290 atoms): 304 to 658 s each on one H200.", "relaxation with HSE06 (289 atoms): 69 s on one H200.", "single point with HSE06, 2 runs (288 to 289 atoms): 273 to 296 s each on one H100.", "relaxation with HSE06, 4 runs (288 atoms): 2,530 to 5,744 s each on 60 vCPUs (AMD EPYC, Intel Xeon).", "relaxation with HSE06, 2 runs (288 to 289 atoms): 45 to 103 s each on one H100.", "single point with LAK, 5 runs (288 to 290 atoms): 697 to 887 s each on 32 vCPUs (AMD EPYC).", "single point with LAK, 3 runs (288 atoms): 44 to 73 s each on one H100.", "survey of an interstitial's places with the learned potential PET-MAD, 2 runs (290 atoms): 71 to 164 s each on 16 vCPUs (Intel Xeon).", "single point with PBEsol, 5 runs (288 to 290 atoms): 436 to 638 s each on 32 vCPUs (AMD EPYC)."]}